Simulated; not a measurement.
{"formula": "GaTe", "space_group": "P6_3/mmc", "property": "barrier to an ion's migration", "of": {"ion": "Te", "charge": -2, "mechanism": "vacancy", "path": "the easiest"}, "method": {"name": "r²SCAN+rVV10 in a supercell, on paths from nudged elastic bands in the learned potential PET-MAD", "program": "The DFT code, with UPET 0.3.1 and ASE 3.30 for the paths", "known_error": "For doubly charged ions in crystals without moments we have compared only four barriers with measurements, which plain r²SCAN missed by 0.1 to 0.3 eV, three of them too low."}, "notes": ["The values leave out spin–orbit coupling.", "The remaining notes are on the crystal's structure and ground state.", "Without spin–orbit coupling, a narrow gap in r²SCAN+rVV10 of a compound of Sb, Te, Hg or Tl can be too wide as well as too narrow."], "caution": "Some of these results are doubtful; see the notes after them.", "values": {"barrier_eV": null}, "structure": {"cell": {"a": 4.068, "c": 16.986}, "sites": [["Ga", "4f", "1/3", "2/3", 0.1786], ["Te", "4f", "1/3", "2/3", 0.6044]], "relaxed_in": "r²SCAN+rVV10", "starting_structure": "a calculated one from the Materials Project"}, "ground_state": {"method": "r²SCAN+rVV10", "program": "dft", "energy_above_hull_meV_per_atom": 0, "magnetic_order": "none"}, "notes_on_the_results": {"notes": ["No barrier is given, since with the charge of Te as a simple ion, the vacancy's supercell has no gap left, so either that isn't its charge or the supercell is too small.", "The search ran in the learned potential PET-MAD, in a supercell of 72 atoms that repeats every 12.2 Å, with the crystal's lattice held. The vacancy is made by removing Te²⁻, against a uniform background charge.", "Energies are counted from the vacancy's lowest form, and the potential's values, in the same supercell, are in brackets. Those values and all of the potential's other figures below come from structures that the potential relaxed and DFT didn't. The hop calculated in r²SCAN+rVV10 is one of 4.07 Å along a, with its saddle at 0.82 eV (1.33).", "The potential's own energies, on structures that it relaxed and DFT didn't, give 1.33 eV in this supercell. Taken as they stand, DFT's give a path in the ab plane at 0.82 eV. That figure fails a check, so it may be far off, and doesn't count as a value.", "In the supercell the potential has 1.33 eV for the saddle that limits its own easiest path, and on the same structures, with no atom moved, a second potential, PET-OMat, has 1.24 eV."]}, "run_times": {"this_property": ["The learned potential PET-MAD, relaxations and nudged elastic bands for a vacancy's hops, then single points of the smaller cell in PET-OMat (71 atoms, at least 4 paths, minima and saddles relaxed again with 215 atoms): 12 min on 16 vCPUs (AMD EPYC).", "The learned potential PET-MAD, finite-difference Hessian to precondition DFT's steps, 2 runs (71 atoms): 34 s each on 4 vCPUs (Intel Xeon).", "r²SCAN+rVV10 single point, 5 runs (71 atoms, 4 k-points, charged cell): 22 to 27 s each on 16 vCPUs (AMD EPYC), summing to 2.0 min.", "Together these used 3.9 vCPU-hours."]}}